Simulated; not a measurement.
{"formula": "ZnAl2GeN4", "space_group": "I-42m", "property": "point defect", "of": {"defect": "Ge on Al's site"}, "method": {"name": "HSE06 supercell at one k-point, with the atoms held where r²SCAN left them after a search in PBEsol, and corrected for its size", "program": "VASP 6.6.1, with our DFT code for the band gap and the permittivities, and pydefect 0.10.1 for the correction", "known_error": "This sort of defect wasn't checked systematically, but donors' levels deeper than 0.1 eV were 0.3 eV from measured ones on average, and anion vacancies' 0.5 eV."}, "notes": ["Charges from +1 to −1 were calculated, in a supercell of 80 atoms whose images lie 9.8 Å apart. There, at one mean-value k-point, away from Γ, VASP relaxed ten defect structures with PBEsol, and then, with r²SCAN, the best at each charge that the defect held. A relaxation stops, often at its first step in the second functional, once it is predicted to gain under 4 meV more in the first or 8 meV in the second, and that gain is counted. One that runs out of steps may have up to 50 meV left. The size correction (after Kumagai and Oba) uses a static permittivity of 8.8 to 9.0 by axis.", "Only the nearest neighbours are listed, so longer bonds may be left out.", "The remaining notes are on the crystal's structure and ground state.", "The gap in r²SCAN is typically 20 to 30% too narrow, by our tests."], "caution": "Some of these results are doubtful; see the notes after them.", "values": {"host_band_gap_eV": 4.23, "stable_charges": [1, 0], "transition_levels": [{"charges": "+1/0", "above_valence_band_eV": 4.18, "below_conduction_band_eV": 0.05, "kind": "shallow donor"}]}, "structure": {"cell": {"a": 4.462, "c": 8.725}, "sites": [["Zn", "2a", 0, 0, 0], ["Al", "4d", 0, 0.5, 0.25], ["Ge", "2b", 0, 0, 0.5], ["N", "8i", 0.2334, 0.2334, 0.3693]], "relaxed_in": "r²SCAN", "starting_structure": "a calculated one from the Alexandria database"}, "ground_state": {"method": "r²SCAN", "program": "our DFT code", "energy_above_hull_meV_per_atom": 9, "magnetic_order": "none"}, "notes_on_the_results": {"notes": ["VASP then ran HSE06 on two of the defect's structures and on the perfect cell, with the atoms held. Those are the states that were stable in r²SCAN or might become so, and the hybrid hasn't tested any other charge. The valence-band top is the perfect cell's highest level, moved by r²SCAN's step from its k-point to the true top, and the gap of 4.2 eV is HSE06's by our DFT code.", "As the Fermi level rises through the gap, the defect's charge goes from +1 to 0. (+1/0) is shallow: no deeper state of its electron was found, and a hydrogen-like model with a calculated band mass of 0.28 free-electron masses binds it by roughly 0.049 eV. No negative state was found to be stable in the gap.", "Counting from the valence-band top, the study from r²SCAN's energies, in the same gap, has (+1/0) shallow, about 0.049 eV from the conduction-band bottom by a hydrogen-like model.", "At a charge of +1, it has 4 N at 1.89 Å, where Al had 4 N at 1.89 Å.", "In HSE06 some of the charge is in a band at a charge of 0, so that state is left out.", "These further numbers aren't settled. A state at a charge of 0 isn't counted, since some of the charge is in a band. If it is counted, then by HSE06's own states, at +1 and 0, (+1/0) lies 0.18 eV inside the conduction band. The energy of so spread an electron depends on the cell. At its one k-point, the perfect crystal's lowest empty level lies 0.67 eV above the conduction-band bottom, and the electron gains up to 0.15 eV by exchange with itself.", "A shallow level's depth isn't the hybrid's own, since the model takes its mass and permittivity from the study in r²SCAN. HSE06 often makes so wide a gap too narrow, by a few tenths of an eV or, in the widest, by over 2 eV, so levels may lie further from one edge or both than is given, and one just inside the true gap may be missed."]}, "run_times": {"this_property": ["Our DFT code, r²SCAN single point (8 atoms, 5×5×5 k-mesh): 6 s on 4 vCPUs (Intel Xeon Platinum 8259CL).", "Our DFT code, HSE06 single point (8 atoms, 75 k-points): 10 s on 16 vCPUs (AMD EPYC).", "Our DFT code, r²SCAN single point with band energies (8 atoms, 245 k-points, bands at 4 k-points): 5 s on 4 vCPUs (Intel Xeon 6975P-C).", "Our DFT code, r²SCAN DFPT Γ-point phonons, permittivity and Born charges with their ground state (8 atoms, 5×5×5 k-mesh, further k-points of its own for the field's response): 36 s on 4 vCPUs (Intel Xeon Platinum 8375C).", "pydefect, finite-size charge corrections, 13 runs: 1 to 3 s each on 4 vCPUs (AMD EPYC), summing to 27 s.", "Its runs, timed or not, include those on the perfect crystal, and the semilocal search for the defect's structures."]}}